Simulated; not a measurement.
{"formula": "La3Ag11", "space_group": "Immm", "property": "optical response and colour of a metal", "method": {"name": "r²SCAN", "program": "dft", "known_error": "In our tests on 21 metals, its reflectance near 633 nm missed the measured one by 4 percentage points in the median, but by 19 to 28 in copper, TiN and AuAl₂, and in an earlier test by 38 in VN."}, "notes": ["The spectrum is that of independent particles, without local fields or spin–orbit coupling. The free electrons' damping isn't calculated, but taken as 0.1 eV. The transitions between bands are smeared by 0.1 eV, and their lifetimes, which would smooth peaks and dips, are left out.", "A reflectance is a flat surface's at normal incidence, and the colour is that of its mirror reflection in daylight. They and ε are means over polarisations. The film is free-standing and has that mean ε, and the sunlight is AM1.5G. The sphere is far smaller than the wavelength, and a value for a range is a mean over photon energy.", "r²SCAN puts the filled d bands of Ag too high, so any transitions from them begin too low, in a true metal by some tenths of an eV. r²SCAN misplaces the f levels of La, so the transitions from or to them are unreliable.", "The lowest plasmon is taken as the first energy at which ε₁ rises through zero with an ε₂ under 2, or under 5 if that zero is sharp. The strongest peak of energy loss can lie far higher. Over 8 eV ε₁ often grazes zero, so the plasmon can be many eV wide, and another zero could have counted. Its energy hasn't been tested against measurement."], "structure": {"cell": {"a": 4.67, "b": 9.675, "c": 13.713}, "sites": [["La", "2a", 0, 0, 0], ["La", "4i", 0, 0, 0.3029], ["Ag", "2d", 0.5, 0, 0.5], ["Ag", "4h", 0, 0.198, 0.5], ["Ag", "8l", 0, 0.2803, 0.1258], ["Ag", "8l", 0, 0.3581, 0.3281]], "relaxed_in": "r²SCAN", "starting_structure": "a calculated one from the Alexandria database"}, "values": {"unscreened_plasma_energy_of_free_electrons_eV": 3.54, "least_unscreened_plasma_energy_over_polarisations_eV": 3.0, "polarisation_of_plasmon_and_onset": "along a", "lowest_plasmon_eV": 9.03, "interband_onset_eV": null, "reflectance_percent": {"450 nm": 51, "550 nm": 62, "633 nm": 65, "650 nm": 65}, "permittivity_at_633_nm": {"ε1": -9.5, "ε2": 13}, "interband_ε2": {"0.5 eV": 104, "0.75 eV": 51, "1 eV": 35, "1.25 eV": 27, "1.5 eV": 22, "2 eV": 12, "3 eV": 6.4, "5 eV": 6.6}, "plasmonic_quality_−ε1/ε2_at_633_nm": 0.73, "colour_CIELAB": {"L*": 83, "a*": -2, "b*": 10, "C*": 10}, "sunlight_absorbed_by_an_opaque_piece_percent": 34, "daylight_through_a_10_nm_film_percent": 37, "width_of_hyperbolic_range_eV": 0.0, "absorption_of_a_small_sphere_in_water_um2_per_um3": {"400 to 700 nm": 30, "700 to 1350 nm": 5.0}, "mean_interband_ε2_from_800_to_2500_nm": 43}, "ground_state": {"method": "r²SCAN", "program": "dft", "energy_above_hull_meV_per_atom": 37, "magnetic_order": "none"}, "notes_on_the_results": {"notes": ["The free electrons' plasma energy is 3.54 eV (4.4 along a, 3.0 along b and 3.1 along c). The plasmon is given for light polarised along a, where the crystal conducts best. That polarisation's ε₁ first rises through zero at 3.55 eV, but with an ε₂ of 4.1 that is too damped to count as a plasmon. With such a loss a zero counts only if its width is under a fifth of its energy, and this one's width is 1.08 eV. The lowest zero that is sharp, or has little loss, is the plasmon at 9.03 eV.", "Up to 8 eV, the mean ε₂ of the transitions between bands has a local peak of 6.6 at 4.5 eV. For light polarised along a, the ε₂ of the transitions between bands is already over 1 at 0.3 eV, the lowest energy that is looked at, so no onset is given. A clear window, in which it stays under 1 just above the plasmon, is looked for only where the plasmon lies under 5 eV.", "At 633 nm, depending on the polarisation, it reflects 67% along a, 60% along b and 67% along c, a contrast of 7 points.", "Between 0.5 and 5 eV, a small sphere of it in water absorbs with its most prominent peak at 3.44 eV, where its cross-section for each volume is 61 μm² per μm³ and ε is −2.0 + 5.0i for the polarisation that absorbs most. The sphere's plasmon needs ε₁ near −3.5 and a small ε₂.", "From 4.52 eV to 5.05 eV, ε₁ is negative for one polarisation and positive for another, and that is the widest of several such stretches. But to count as hyperbolic it has to be larger in size than ε₂ in both, and no such range is 0.05 eV wide. Within that stretch it comes nearest at 4.72 eV, where ε is −0.04 + 6.5i along a, 0.59 + 6.7i along b and −0.59 + 6.8i along c."]}, "run_times": {"this_property": ["r²SCAN single point with independent-particle optics (14 atoms, 288 k-points, 144-point k-mesh for the optics, 247 bands, k·p interpolation between the k-points): 79 s on 16 vCPUs (AMD EPYC)."]}}